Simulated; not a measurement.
{"defect": "interstitial O", "place": "7.7 Å into the Si from interface 2, the lower (001) face of Si under Al₂O₃", "stack": "Al₂O₃ on Si(001)", "series": ["interstitial O in a stack of Al₂O₃ on Si(001), by its depth at interface 2, the lower (001) face of Si under Al₂O₃"], "model": "The clean cell has 255 atoms and is 10.9 × 10.9 Å in the plane. It repeats 17 Å of Si and 15 Å of amorphous Al₂O₃, with no vacuum. The cell is a periodic stack of 17 Å of Si(001), at its own r²SCAN lattice in the plane, and 15 Å of amorphous Al₂O₃, of about 3.2 g/cm³. The channel's two faces have 24 Si–O and 4 Si–H bonds, and 2 Si–Si between their own atoms. The film has just enough oxygen to close every shell. The learned potentials NEP89 and PET-MAD melted the film and cooled it over about 110 ps, with restraints that kept the faces' chosen bonds, the layers and a small dipole, and kept it from crystallising. It was chosen from several such quenches for a clean gap and a weak field in the channel, in r²SCAN. r²SCAN made and undid 12 defects in it, to let it settle, and relaxed its atoms and its period. A real interface has many local structures, and this is only one model. The disorder of so small a cell leaves a built-in field of about 0.7 V/nm in the film, in HSE06, which shifts its levels with depth.", "method": "Plane-wave PAW DFT in our DFT code, with waves that fade out about a cutoff of 510 eV and end at 561, the one k-point (¼, ¼, ¼) and 0.01 eV of Gaussian smearing. The meta-GGA r²SCAN and the screened hybrid HSE06 each relaxed all the atoms, at a fixed lattice. The learned potential PET-MAD, which knows no charge, relaxed 68 starts near this site and proposed 29 forms. Rough neutral single points, and then the relaxed states' orbitals, suggested which charges could be stable with the Fermi level between about -0.2 and 1.4 eV on HSE06's scale below. No charge past ±4 was tried, nor past ±2 in a cell that differs from the clean one only by an O atom or an added H. r²SCAN relaxed the likeliest forms, and some that were built by rule, with the charge +1, 0 or −2. In each charge that it held, it also relaxed any new form among the lowest two that another learned potential found from those forms and 32 or more distortions. That search had two rounds, whose starts and forms are counted together, repeats included. The second had more and other distortions, and handed up to twice as many forms to r²SCAN. HSE06 relaxed the lowest of them and further starts, with the charge +1 or 0. Each charge's lowest state was then solved again, in every functional, with a free spin and a search for lower electronic states. A charge counts only if it stays at the defect. Its periodic images are removed by this study's own solution of Komsa and Pasquarello's model, with a Gaussian charge and a fitted dipole between layers of calculated permittivity, lined up at the far atoms. As a check, HSE06 relaxed each state again in a cell of twice the area, without that search. A layer's band edges are calculated apart, in the same functional on a k-mesh, and lined up by the potential at its inner atoms. They are the bulk material's, and lack a thin layer's confinement, though a monolayer's are those of the lone sheet. A crystal's have r²SCAN's shift from spin–orbit coupling, which nothing else has, and a glass's lie in the tails of its bands. No energy has vibrations or temperature.", "known_errors": "Against 10 measured levels of dangling bonds at Si and SiC under SiO₂, HSE06 was 0.58 eV off on average (28% of the gap). That failed our check, as it did no better between like cases than predicting no change. On Si its +1/0 levels were on average 0.31 eV too low (28%), and its 0/−1 levels 0.13 eV too high (12%). On SiC those of a C adatom over a second-layer C, which may not be the measured centre, were 2.01 eV too high (62%). Against 46 measured levels of main-group defects in bulk crystals, placed in the middle of such stacks' channels, HSE06 gave a value for 43, and was 0.13 eV off on average (7% of the gap). That missed our marks, but beat predicting no change between like cases. Against 24 measured levels of transition metals placed likewise, HSE06 was 0.18 eV off on average (13% of the gap). That passed our check. Against 9 measured levels in insulators, which are less surely assigned, HSE06 gave a value for 7, and was 0.54 eV off on average (8% of the insulator's calculated gap), mostly too low. That missed our marks, but beat predicting no change between like cases. Against 36 measured valence offsets at insulators, HSE06 was 0.73 eV off on average (36% of their size), mostly too low. That missed our marks, but beat predicting no change between like cases. HSE06's isotropic hyperfine couplings were a median of 22% from 9 measured ones. That missed our marks, but beat predicting no change between like cases. This stack's HSE06 barrier for holes from Si into amorphous Al₂O₃, as a mean over its interfaces, is 0.44 eV (14%) under the median of 4 laboratories' measurements, which span 0.8 eV. This stack's HSE06 barrier for electrons from the valence edge of Si into amorphous Al₂O₃, as a mean over its interfaces, is 0.74 eV (22%) under the median of 2 laboratories' measurements. A 4×4 k-mesh moved r²SCAN's formation energies of seven defects by up to 0.03 eV (about 1%) in a stack on Si that is 12 Å wide, and a Si vacancy's by 0.18 eV (about 5%) in one of 11 Å. The search for forms had one round unless the method says two, and it can miss a lower one, above all in a glass. After one round, a harder search put some charge over 0.1 eV lower in r²SCAN in 18 of 70 random defects, by 0.55 eV on average (19% of those formation energies) and up to 1.3. After two, a third round did so in 8 of 50 others, by 0.47 eV on average (23% of those formation energies) and up to 1.0. A state with fewer than two unpaired electrons had our DFT code's light search for lower electronic states, and its standard one lowered none of 180 such states. In 139 defects, VASP's r²SCAN levels on the same structures differed by 0.02 eV on average (0.8% of the first layer's HSE06 gap).", "notes": ["A cell of twice the area moves HSE06's energy of charge 0 by +0.16 eV, so the values aren't converged to better than that.", "None of the other charges that were tried gave HSE06 a deep level in that range. This cell can't show a shallow level."], "conventions": "Edges, levels and orbitals count from each functional's own valence edge of Si, where that layer comes nearest to the defect. A formation energy has the Fermi level there, and exchanges atoms with O₂ molecules. Atoms keep their numbers in the clean stack. The near atoms' places count from the defect's centre, with z across the layers. Each is at its periodic image nearest that, so a bond may cross the cell's edge. An IAO charge is an atom's charge in our DFT code's intrinsic atomic orbitals.", "band_edges_eV": {"HSE06": {"Si": {"valence": 0.0, "conduction": 1.13}, "amorphous Al₂O₃": {"valence": -3.4, "conduction": 2.04}}, "HISS": {"Si": {"valence": 0.0, "conduction": 1.41}, "amorphous Al₂O₃": {"valence": -3.85, "conduction": 2.65}}, "TASK": {"Si": {"valence": 0.0, "conduction": 1.0}, "amorphous Al₂O₃": {"valence": -3.08, "conduction": 3.04}}, "r²SCAN": {"Si": {"valence": 0.0, "conduction": 0.76}, "amorphous Al₂O₃": {"valence": -2.82, "conduction": 1.55}}, "G₀W₀ from HSE06, in the bulk crystal, on HSE06's scale, with no like correction to the defect's levels": {"known_error": "G₀W₀'s edges aren't shown to be better than the hybrids'. It has no vertex terms or vibrations, its gap of Si is 1.41 eV, or 26% over the 1.12 measured at room temperature, and a start from r²SCAN made seven crystals' gaps 6 to 15% narrower.", "Si": {"valence": -0.55, "conduction": 0.86}}}, "lowest held charges as the Fermi level rises through the gap of Si": {"HSE06": ["0"], "HISS": ["0"], "TASK": ["0"], "r²SCAN": ["0"]}, "charge_states": [{"charge": "0", "formation_energy_eV": {"HSE06": -2.79, "HISS": -3.05, "r²SCAN": -2.96}, "in_HSE06": {"net_spin_moment_mu_B": 0, "atoms": [{"atom": "O256", "bonds_angstrom": {"Si49": 1.611, "Si41": 1.614}, "bond_angles_degrees": [164.4], "iao_charge": -0.92}, {"atom": "Si41", "bonds_angstrom": {"O256": 1.614, "Si50": 2.326, "Si33": 2.33, "Si34": 2.343}, "bond_angles_degrees": [97.2, 103.0, 107.4, 114.9, 115.3, 116.1], "iao_charge": 0.57, "iao_charge_in_the_clean_stack": 0.0}, {"atom": "Si49", "bonds_angstrom": {"O256": 1.611, "Si46": 2.329, "Si57": 2.336, "Si62": 2.346}, "bond_angles_degrees": [97.2, 102.9, 108.3, 114.5, 114.6, 116.7], "iao_charge": 0.57, "iao_charge_in_the_clean_stack": 0.0}], "new_bonds_angstrom": {"Si41–O256": 1.61, "Si49–O256": 1.61}, "broken_bonds_angstrom": {"Si41–Si49": 3.19}, "largest_move_of_a_host_atom_angstrom": {"within 5 Å": 0.42, "beyond": 0.13}, "included_correction_for_periodic_images_eV": 0.0, "near_atoms_angstrom": {"O256": [0.0, 0.0, 0.0], "Si49": [-0.77, 0.93, 1.07], "Si41": [1.09, -0.91, -0.77], "Si46": [-1.99, 2.19, -0.47], "Si33": [-0.42, -2.19, -2.0], "Si62": [-1.97, -0.63, 2.35], "Si34": [2.34, 0.66, -1.97], "Si50": [2.27, -2.09, 0.85], "Si57": [0.83, 2.14, 2.27], "Si30": [-1.83, -0.7, -3.14], "Si38": [-3.21, 0.7, -1.84], "Si54": [-3.19, -2.01, 0.85], "Si48": [-1.81, -3.39, -0.51], "Si25": [0.85, 2.03, -3.19], "Si35": [-0.52, 3.42, -1.85], "Si59": [0.83, -3.36, 2.24], "Si42": [3.58, 2.03, -0.52]}}, "change of HSE06's formation energy in a cell of twice the area, eV": 0.16, "higher_forms_without_the_electronic_search": {"r²SCAN": [{"eV_higher": 0.11, "net_spin_moment_mu_B": 0, "new_bonds_angstrom": {"Si42–O256": 1.62, "Si52–O256": 1.61}, "broken_bonds_angstrom": {"Si42–Si52": 3.18}}, {"net_spin_moment_mu_B": 0, "new_bonds_angstrom": {"Si34–O256": 1.62, "Si41–O256": 1.62}, "broken_bonds_angstrom": {"Si34–Si41": 3.18}}, {"net_spin_moment_mu_B": 0, "new_bonds_angstrom": {"Si49–O256": 1.62, "Si57–O256": 1.62}, "broken_bonds_angstrom": {"Si49–Si57": 3.17}}]}}], "to_add_to_HSE06's_formation_energies_eV": {"with O from amorphous Al₂O₃ that is in equilibrium with the element Al": 5.0}, "charges_tried_and_not_held": {"HSE06": {"+1": "a hole lay in the stack's own filled states, wholly or in part"}, "r²SCAN": {"+1": "a hole lay in the stack's own filled states, wholly or in part"}}, "agreement_of_the_functionals": {"formation_energies_of_one_sign": "1 of 1"}, "run_times": ["r²SCAN relaxation in our DFT code (255 atoms): 63 s on 16 vCPUs (AMD EPYC).", "search of the defect's forms with the learned potential PET-MAD, 2 runs (256 atoms): 631 to 679 s each on 16 vCPUs (AMD EPYC).", "r²SCAN single point with a search for lower states in our DFT code (255 atoms): 123 s on 16 vCPUs (AMD EPYC).", "r²SCAN rough single points on the proposed forms in our DFT code, 8 runs (256 atoms): 66 to 201 s each on 16 vCPUs (AMD EPYC 9755, Intel Xeon, Intel Xeon 6975P-C).", "r²SCAN relaxation in our DFT code, 9 runs (256 atoms): 10 to 15 s each on one H100.", "relaxations with a learned potential, and not DFT, 2 runs (256 atoms): 6 to 10 s each on one shared H100.", "r²SCAN single point with a search for lower states in our DFT code (256 atoms): 11 s on one H100.", "HSE06 relaxation in our DFT code (255 atoms): 289 s on 16 vCPUs (AMD EPYC).", "HSE06 single point with a search for lower states in our DFT code (255 atoms): 433 s on 32 vCPUs (AMD EPYC).", "HSE06 relaxation in our DFT code, 3 runs (256 to 511 atoms): 14 to 33 s each on one H100.", "HSE06 single point with a search for lower states in our DFT code (256 atoms): 32 s on one H100.", "HISS single point with a search for lower states in our DFT code (256 atoms): 48 s on one H100.", "HISS single point with a search for lower states in our DFT code (255 atoms): 512 s on 32 vCPUs (AMD EPYC).", "TASK single point with a search for lower states in our DFT code (256 atoms): 11 s on one H100.", "TASK single point with a search for lower states in our DFT code (255 atoms): 87 s on 16 vCPUs (AMD EPYC).", "HSE06 relaxation in our DFT code (510 atoms): 31 s on one H200."]}